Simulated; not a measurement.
{"formula": "Ba2Sn7", "space_group": "R-3m", "property": "plasma frequency and Fermi velocity", "method": {"name": "r²SCAN", "program": "The DFT code and BoltzTraP2 26.3.1", "known_error": "In our tests on 28 metals, its plasma frequencies missed the measured ones by 13% in the median and were mostly too high, most of all in the magnets Fe and FeSn, at 1.7 and 2.6 times the measured."}, "notes": ["BoltzTraP2 interpolated the bands from 6272 irreducible k-points. The sums over the Fermi surface are at 300 K, without spin–orbit coupling. The plasma frequency is Drude's, unscreened. All electrons are taken to have one mean free path λ, which isn't calculated. Correlations that make electrons heavier are left out.", "The remaining notes are on the crystal's structure and ground state.", "r²SCAN puts grey tin, the reference for Sn, about 0.1 eV per atom too far below white tin, the metal (against the real difference in Mehl et al., arXiv:2010.07168). So a metal's formation energy can be about 0.1 eV too high for each Sn atom, as our fit to measured intermetallics also finds, with a wide scatter. That changes its energy above the hull only where elemental Sn is a competing phase."], "values": {"plasma_frequency_eV": 3.42, "rms_fermi_velocity_1e5_m_per_s": 5.23, "resistivity_times_mean_free_path_1e-16_ohm_m2": 24.6, "lowest_plasma_frequency_eV": 3.02, "highest_plasma_frequency_eV": 4.11, "resistivity_times_mean_free_path_along_best_axis_1e-16_ohm_m2": 18.9, "resistivity_times_mean_free_path_along_worst_axis_1e-16_ohm_m2": 29.0}, "structure": {"cell": {"a": 6.481, "c": 47.476}, "sites": [["Ba", "6c", 0, 0, 0.3502], ["Ba", "6c", 0, 0, 0.4463], ["Sn", "3a", 0, 0, 0], ["Sn", "6c", 0, 0, 0.1107], ["Sn", "6c", 0, 0, 0.2219], ["Sn", "9d", 0.5, 0, 0.5], ["Sn", "18h", 0.1654, 0.8346, 0.9434]], "relaxed_in": "r²SCAN", "starting_structure": "a calculated one from the Alexandria database"}, "ground_state": {"method": "r²SCAN", "program": "dft", "energy_above_hull_meV_per_atom": 178, "magnetic_order": "none"}, "notes_on_the_results": {"notes": ["The plasma frequency is 3.02 eV in the ab plane and 4.11 along c, with a root mean square of 3.42. On their own k-mesh, these sums have 0.53 states per eV and atom at the Fermi level.", "The resistivity times λ is 29.0 × 10⁻¹⁶ Ω m² in the ab plane and 18.9 along c, with a harmonic mean of 24.6."]}, "run_times": {"this_property": ["r²SCAN single point with band energies, 18 runs (18 atoms, 100 k-points): from 8 s (bands at 20 k-points) to 6.9 min (bands at 1,254 k-points) on 16 vCPUs, summing to 48 min.", "BoltzTraP2, band interpolation and Boltzmann transport, 6 runs (18 atoms): from 2 s (9 bands, 20 irreducible k-points) to 33 s (11 bands, 2,317 irreducible k-points) on 4 vCPUs (Intel Xeon), summing to 61 s.", "BoltzTraP2, band interpolation and Boltzmann transport (18 atoms, 11 bands, 6,272 irreducible k-points): 2.8 min on 32 vCPUs (AMD EPYC).", "Together these used 14 vCPU-hours."]}}